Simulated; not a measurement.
{"formula": "Hf2ZrPdCu2Al3", "space_group": "Amm2", "property": "plasma frequency and Fermi velocity", "method": {"name": "r²SCAN", "program": "The DFT code and BoltzTraP2 26.3.1", "known_error": "In our tests on 28 metals, its plasma frequencies missed the measured ones by 13% in the median and were mostly too high, most of all in the magnets Fe and FeSn, at 1.7 and 2.6 times the measured."}, "notes": ["BoltzTraP2 interpolated the bands from 591 irreducible k-points. The sums over the Fermi surface are at 300 K, without spin–orbit coupling. The plasma frequency is Drude's, unscreened. All electrons are taken to have one mean free path λ, which isn't calculated. Correlations that make electrons heavier are left out."], "structure": {"cell": {"a": 4.044, "b": 11.36, "c": 6.51}, "sites": [["Hf", "4d", 0, 0.2117, 0], ["Zr", "2a", 0, 0, 0.3643], ["Pd", "2a", 0, 0, 0.7932], ["Cu", "4e", 0.5, 0.1685, 0.2869], ["Al", "2b", 0.5, 0, 0.0389], ["Al", "4e", 0.5, 0.1245, 0.6624]], "relaxed_in": "r²SCAN", "starting_structure": "a calculated one from the Open Quantum Materials Database"}, "values": {"plasma_frequency_eV": 2.77, "rms_fermi_velocity_1e5_m_per_s": 3.56, "resistivity_times_mean_free_path_1e-16_ohm_m2": 24.0, "lowest_plasma_frequency_eV": 1.93, "highest_plasma_frequency_eV": 3.89, "resistivity_times_mean_free_path_along_best_axis_1e-16_ohm_m2": 13.2, "resistivity_times_mean_free_path_along_worst_axis_1e-16_ohm_m2": 42.5}, "ground_state": {"method": "r²SCAN", "program": "dft", "energy_above_hull_meV_per_atom": 0, "magnetic_order": "none"}, "notes_on_the_results": {"notes": ["The plasma frequency is 3.89 eV along a, 2.05 along b and 1.93 along c, with a root mean square of 2.77. On their own k-mesh, these sums have 0.39 states per eV and atom at the Fermi level.", "The resistivity times λ is 13.2 × 10⁻¹⁶ Ω m² along a, 38.7 along b and 42.5 along c, with a harmonic mean of 24.0."]}, "run_times": {"this_property": ["r²SCAN single point with band energies (9 atoms, 300 k-points, bands at 92 k-points): 28 s on 4 vCPUs (AMD EPYC).", "r²SCAN single point with band energies, 4 runs (9 atoms, 300 k-points): from 18 s (bands at 225 k-points) to 27 s (bands at 591 k-points) on 16 vCPUs (AMD EPYC), summing to 93 s.", "BoltzTraP2, band interpolation and Boltzmann transport, 3 runs (9 atoms, 7 bands): from 4 s (92 irreducible k-points) to 4 s (591 irreducible k-points) on 4 vCPUs (AMD EPYC), summing to 12 s.", "Together these used 27 vCPU-minutes."]}}